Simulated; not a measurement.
{"formula": "Sc2RhGa", "space_group": "P4/mmm", "property": "electric field gradients and quadrupole couplings", "method": {"name": "r²SCAN", "program": "dft", "known_error": "In our tests on 74 crystals, 83 quadrupole couplings of various elements lay typically 10% from the measured ones, and within 25% four times in five, though small ones can be far off."}, "notes": ["The gradients are for atoms at rest. Vzz is the tensor's principal value of largest size. A coupling is the size of eQVzz/h, for the isotope's tabulated quadrupole moment Q (Stone, IAEA, INDC(NDS)-0833, 2021)."], "caution": "Some of these results are doubtful; see the notes after them.", "values": {"sites": {"Sc": {"Vzz_1e21_V_per_m2": 1.87, "asymmetry": 0.96, "isotope": "45Sc", "quadrupole_coupling_size_MHz": 9.94, "highest_NQR_line_MHz": 1.92}, "Rh": {"Vzz_1e21_V_per_m2": 1.62, "asymmetry": 0.0}, "Ga": {"Vzz_1e21_V_per_m2": -0.05, "asymmetry": 0.0, "Vzz_axis": "along c", "isotope": "69Ga", "quadrupole_coupling_size_MHz": 0.212, "highest_NQR_line_MHz": 0.106}}}, "structure": {"cell": {"a": 4.602, "c": 3.322}, "sites": [["Sc", "2e", 0, 0.5, 0.5], ["Rh", "1a", 0, 0, 0], ["Ga", "1c", 0.5, 0.5, 0]], "relaxed_in": "r²SCAN", "starting_structure": "a calculated one from the Alexandria database"}, "ground_state": {"method": "r²SCAN", "program": "dft", "energy_above_hull_meV_per_atom": 45, "magnetic_order": "none"}, "notes_on_the_results": {"notes": ["By Löwdin's projections, Ga's p orbital along the axis of Vzz holds 0.84 electrons, and the two across it 0.95 each on average. These counts move charge from anions to cations, so they compare only between sites with like neighbours, and to about 0.03 electron. In our tests an imbalance of under 0.2 electron followed the gradient poorly.", "At Sc and Rh, a coarser mesh of k-points may change the gradient by up to a quarter, or by 0.04 × 10²¹ V/m² where it is small.", "Where the asymmetry is near 1, Vzz's sign and axis say little.", "The remaining notes are on the crystal's structure and ground state.", "Another structure of this formula, one from Alexandria in space group P4/mmm too but with its atoms arranged differently, lies 21 meV per atom below the crystal."]}, "run_times": {"this_property": ["r²SCAN single point with electric field gradients (4 atoms, 13,872 k-points): 10 s on 16 vCPUs (AMD EPYC).", "r²SCAN single point with electric field gradients (4 atoms, 5,408 k-points): 34 s on 4 vCPUs (Intel Xeon).", "r²SCAN single point (4 atoms, 2,800 k-points): 32 s on 4 vCPUs (Intel Xeon).", "Together these used 7.1 vCPU-minutes."]}}